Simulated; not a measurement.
{"formula": "Co2MnGe", "space_group": "Fm-3m", "property": "relaxed structure and ground state", "method": {"name": "revPBE", "program": "dft", "in_general": "The crystal is relaxed with density functional theory in a plane-wave PAW code, using revPBE, a GGA functional, with spin. DFT starts from a learned potential's guess (PET-MAD or PET-OMat) where that lies near the starting structure, and from the starting structure too where the guess goes far. A few collinear magnetic orders are tried wherever a moment survives, and the relaxation keeps the starting symmetry unless such an order lowers it. All this is at 0 K, for perfectly ordered crystals, without zero-point energy, spin–orbit coupling, a Hubbard U or long-range dispersion forces."}, "structure": {"cell": {"a": 5.767}, "sites": [["Co", "8c", 0.25, 0.25, 0.25], ["Mn", "4a", 0, 0, 0], ["Ge", "4b", 0.5, 0.5, 0.5]], "relaxed_in": "revPBE", "starting_structure": "a calculated one from the Materials Project", "before_relaxation": {"space_group": "Fm-3m", "cell": {"a": 5.686}, "sites": [["Co", "8c", 0.25, 0.25, 0.25], ["Mn", "4a", 0, 0, 0], ["Ge", "4b", 0.5, 0.5, 0.5]]}}, "values": {"volume_Å3_per_atom": 11.99, "density_g_per_cm3": 8.5, "formation_energy_eV_per_atom": -0.235, "band_gap_eV": 0.0, "magnetic_order": "ferromagnetic", "net_spin_moment_μB_per_formula_unit": 5.0, "largest_atomic_spin_moment_μB": 3.02}, "notes_on_the_results": {"notes": ["Relaxed Co₂MnGe: space group Fm-3m, 4 atoms in the primitive cell, 11.99 Å³ per atom, 8.50 g/cm³", "Neighbours: Co has 4 Ge at 2.50 Å, 4 Mn at 2.50 Å and 6 Co at 2.88 Å. Mn has 8 Co at 2.50 Å and 6 Ge at 2.88 Å. Ge has 8 Co at 2.50 Å and 6 Mn at 2.88 Å.", "Formation energy: −0.235 eV per atom, from ferromagnetic hcp Co (space group P6_3/mmc), α-Mn (space group I-43m, taken as ferrimagnetic, unlike the real metal) and Ge (space group Fd-3m).", "Magnetism: ferromagnetic, with a net moment of 5.00 μB per formula unit (μ₀M = 1.216 T). The moments within atomic spheres, whose radii are about 0.4 of each atom's shortest bond and so grow with it, are Co 1.02, Mn 3.02, Ge −0.04 μB.", "This is the lowest state found from eight collinear starts. On the structure relaxed from parallel spins, rougher runs with fewer k-points give the states these energies in meV per Co or Mn atom, by the share of Mn–Mn pairs that are opposed: parallel, 0; half at 4.08 Å and 2/3 at 5.77 Å, +109; 2/3 at 4.08 Å and none at 5.77 Å, +135; half at 4.08 Å and all at 5.77 Å, +135. One opposed order ends in a cell of another shape, which differs from this one by a strain of up to 14%, and lies 107 meV per Co or Mn atom above this state. That isn't a coupling of the spins, so the list's differences are counted instead. An order that turns over less often, as with two layers up and two down, or unevenly, as with one spin in four, lies closer to parallel spins, at +109 meV per Co or Mn atom in the rougher runs, but isn't counted as the best other state. The list leaves out further states, from +159 up.", "Band gap (revPBE): none, so it is a metal. The density of states at the Fermi level, averaged over about 0.1 eV, is 0.33 per eV per atom. Its spin polarisation is 97%, in favour of the majority spin. It is on the verge of being a half-metal, and isn't counted as one: the minority spin has a gap of 0.61 eV, with the Fermi level within 0.05 eV of its lower edge."]}, "run_times": {"this_calculation": ["revPBE single point, 8 runs (spin-polarised): from 3 s (4 atoms, 9×9×9 k-mesh, light settings) to 55 s (16 atoms, 216 k-points, light settings) on 4 vCPUs, summing to 2.0 min.", "revPBE relaxation, 5 runs (spin-polarised): from 24 s (4 atoms, 9×9×9 k-mesh, 5 steps) to 5.3 min (8 atoms, 392 k-points, 18 steps) on 4 vCPUs (Intel Xeon), summing to 8.6 min.", "revPBE relaxation, 2 runs (8 atoms, spin-polarised): 8 s (392 k-points, 10 steps) and 10 s (968 k-points, 5 steps) on 16 vCPUs (AMD EPYC).", "revPBE single point, 3 runs (spin-polarised, light settings): from 6 s to 11 s (both of those: 4 atoms, 9×9×9 k-mesh) on 4 vCPUs (AMD EPYC), summing to 26 s.", "revPBE single point with band energies, 2 runs (4 atoms, 16×16×16 k-mesh, spin-polarised): 17 s (bands at 5 k-points) and 22 s (bands at 145 k-points) on 4 vCPUs (Intel Xeon).", "Together these used 51 vCPU-minutes."]}}